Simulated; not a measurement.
{"formula": "V4OF11", "space_group": "C2", "property": "effective masses", "method": {"name": "r²SCAN+U without spin–orbit coupling or phonons, as the bare bands' conductivity masses, averaged over each edge's carriers at 300 K", "program": "The DFT code and BoltzTraP2 26.3.1"}, "notes": ["A carrier's mass is the harmonic mean over directions.", "The distance to the next band is the least at one k-point, among the states within 0.1 eV of the edge.", "A density-of-states mass is that of one band with both spins which would hold as many carriers.", "The moments are held in their order, which a real crystal may have lost at 300 K. Another order, even of nearly the same energy, can halve or double a heavy mass.", "Values are capped at 50 mₑ. A heavier mass is only rough, and the interpolation's noise can make it far too light.", "The calculated cell is nearly 2 copies of a smaller one. That folds the bands, so the next band can be the same one, brought from another wavevector.", "These masses can depend strongly on the U, and with the same U two codes differed by a quarter in one of our tests. Real carriers in such a crystal may hop as small polarons, which are left out.", "The remaining notes are on the crystal's structure and ground state.", "In our tests on five chlorides and bromides, the gap in r²SCAN with a U was up to 1.5 eV too narrow. We have tested no fluoride, whose gap may be several eV too narrow.", "r²SCAN+U can choose the wrong magnetic order, or give one to a crystal that really has none."], "caution": "Some of these results are doubtful; see the notes after them.", "structure": {"cell": {"a": 9.339, "b": 5.078, "c": 8.738, "beta": 107.51}, "sites": [["V", "4c", 0.1166, 0, 0.8837], ["V", "4c", 0.1265, 0.4938, 0.3734], ["O", "2a", 0, 0.0871, 0], ["F", "2b", 0, 0.6085, 0.5], ["F", "4c", 0.004, 0.1825, 0.3085], ["F", "4c", 0.0052, 0.6797, 0.8104], ["F", "4c", 0.2441, 0.3049, 0.9399], ["F", "4c", 0.245, 0.8893, 0.754], ["F", "4c", 0.2483, 0.8051, 0.4398]], "relaxed_in": "r²SCAN+U (U = 1 eV on V)", "starting_structure": "a calculated one from the Alexandria database"}, "values": {"electron_mass_mₑ": 7.1, "electron_masses_by_direction_mₑ": {"along a": 2.8, "along b": 17, "normal to the ab plane": "over 50"}, "electron_density_of_states_mass_mₑ": 6.0, "effective_density_of_conduction_states_at_300_K_per_cm3": 3.7e+20, "distance_to_the_next_conduction_band_of_its_spin_eV": 0.34, "distance_to_the_conduction_bottom_of_the_other_spin_eV": 1.23, "hole_mass_mₑ": 10, "hole_masses_by_direction_mₑ": {"at 12° from [10−1]": 6.6, "along b": 10, "at 16° from [101]": 25}, "hole_density_of_states_mass_mₑ": 6.1, "effective_density_of_valence_states_at_300_K_per_cm3": 3.8e+20, "distance_to_the_next_valence_band_of_its_spin_eV": 0.01, "distance_to_the_valence_top_of_the_other_spin_eV": "over 3"}, "ground_state": {"method": "r²SCAN+U", "program": "dft", "energy_above_hull_meV_per_atom": 4, "magnetic_order": "ferromagnetic"}, "notes_on_the_results": {"notes": ["Electrons: 2.81 mₑ along a, 16.9 along b and 200 normal to the ab plane, with a harmonic mean of 7.13. Their density-of-states mass, that of one band with both spins which would hold as many carriers as all their valleys do, is 6.04 mₑ. At the edge's own wavevector, the next band of its spin lies 0.53 eV higher. Among the states within 0.1 eV of the edge, that vertical distance falls to about 0.34 eV. The other spin's edge lies about 1.23 eV higher.", "Holes: 6.56 mₑ at 12° from [10−1], 10.5 along b and 25.0 at 16° from [101], with a harmonic mean of 10.4. Their density-of-states mass, that of one band with both spins which would hold as many carriers as all their valleys do, is 6.11 mₑ. At the edge's own wavevector, the next band of its spin lies 0.17 eV lower. Among the states within 0.1 eV of the edge, that vertical distance falls to about 0.01 eV. The other spin's edge lies about 3.09 eV lower.", "The gap of these bands, 0.77 eV, is well under HSE06's, 2.03, but HSE06 can overstate the gaps of such compounds, so either may be the nearer."], "on_the_method": {"known_error": "We have no test on magnets or on bands as narrow as its electrons' and holes', whose masses depend strongly on the functional and the U, and whose real carriers often hop as small polarons."}}, "run_times": {"this_property": ["r²SCAN+U single point with band energies, 5 runs (16 atoms, 240 k-points, spin-polarised): from 43 s (bands at 10 k-points) to 1.9 min (bands at 289 k-points) on 16 vCPUs (Intel Xeon), summing to 7.2 min.", "BoltzTraP2, band interpolation and Boltzmann transport (16 atoms, 7 bands, 345 irreducible k-points): 6 s on 4 vCPUs (Intel Xeon).", "Together these used 1.9 vCPU-hours."]}}